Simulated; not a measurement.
{"material": "amorphous In₅₀Zn₂₂Sn₂₀Ga₈ oxide", "family": "amorphous oxide semiconductors", "design": {"base": "In", "second": "Ga", "second_percent": 8, "third": "Sn", "third_percent": 20, "fourth": "Zn", "fourth_percent": 22}, "nominal_atomic_percent": {"Ga": 3.21, "In": 20.08, "O": 59.84, "Sn": 8.03, "Zn": 8.84}, "method": "The learned potential PET-MAD-S 1.6 cooled 6 melts of about 100 atoms (starting temperature 3200 to 3500 K) at 70 to 220 K/ps, with its pressure corrected to DFT's, to 45% of their starting temperature, and then to 300 K in a few ps. r²SCAN+rVV10 then relaxed each glass's atoms and volume at 0 K. Springs kept the hot anions from pairing. So fast a quench leaves more disorder than a real glass has, and the composition may really crystallise or unmix. VASP then calculated the cells in r²SCAN+rVV10 at one k-point, without spin. A cell counts as relaxed if no force is over 0.15 eV/Å. A learned potential proposes how the ions follow a strain or a field, and directions in which it slides are pinned. That can leave one cell's modulus a fifth too high. The moduli are Voigt's averages, an upper bound. Neighbours are counted within 1.32 times the cation's usual distance to its three nearest anions, and their means are over the cations. The mean bond length averages each kind of bond's median. The formation energy is from the elements' crystals and molecules, whose runs had their own cutoff and k-meshes, with no correction. The electrons' responses are plain r²SCAN's. ε∞ is from our DFT code, by perturbation theory on a 3×3×3 mesh, with the cells as VASP had relaxed them. The ions' part of κ is VASP's, with Born charges from a finite field at one k-point. The spectrum is VASP's, of independent electrons on a 3×3×3 mesh, with the empty bands raised by HSE06's shift. Tauc's line is fitted where α is 30,000 to 200,000 per cm, and no gap is given where it ends well below the cells' lowest transitions. The index is at 633 nm, from our DFT code's ε∞, with that spectrum's dispersion.", "check_against_measurements": {"summary": "Against measurements on dense films and bulk glasses of oxides and oxynitrides, this method's mean error, and its root-mean-square error in a change, were: density 1% low and 5% (45 cases); Young's modulus 18% low and 21% (29 cases); index 1% high and 3% (34 cases); dielectric constant κ 3% low and 37% (76 cases); Tauc gap 13% low and 23% (31 cases, and 1 with no value). Over amorphous materials of all sorts, they were 1% high and 2% for 50 bond lengths, and 1% high and 13% for 53 coordination numbers. No formation energy or thermal conductivity was compared. Those cases had ε∞ from VASP's finite field at one k-point, so the index and κ with our DFT code's ε∞ haven't been compared with measurements.", "properties": {"density": {"bar": "met", "least_change_taken_as_resolved": "12%"}, "Young's modulus": {"bar": "missed, with an error in a change of 21% (23% among films), against a bar of 11% and 64% for predicting no change", "least_change_taken_as_resolved": "26%"}, "refractive index": {"bar": "missed, with an error in a change of 4.1% among films, against a bar of 3.5% and 19% for predicting no change", "least_change_taken_as_resolved": "7%"}, "dielectric constant κ": {"bar": "missed, with an error in a change of 37% (45% among films), against a bar of 15% and 90% for predicting no change", "least_change_taken_as_resolved": "57%"}, "mean bond length": {"bar": "missed, with an error in a change of 2.7% among films, against a bar of 2% and 22% for predicting no change", "least_change_taken_as_resolved": "4%"}, "mean coordination number": {"bar": "missed, with an error in a change of 13% (15% among films), against a bar of 10% and 69% for predicting no change", "least_change_taken_as_resolved": "17%"}}}, "density_g_per_cm3": {"mean": 6.467, "standard_error": 0.04, "cells": 6}, "youngs_modulus_gpa": {"mean": 108.601, "standard_error": 3.524, "cells": 6}, "refractive_index": {"mean": 2.155, "standard_error": 0.01, "cells": 4}, "static_dielectric_constant": {"mean": 16.08, "standard_error": 0.496, "cells": 4}, "mean_coordination": {"mean": 5.303, "standard_error": 0.049, "cells": 6}, "mean_bond_length_angstrom": {"mean": 2.091, "standard_error": 0.002, "cells": 6}, "formation_energy_ev_per_atom": {"mean": -1.756, "standard_error": 0.009, "cells": 6}, "reuss_lower_bound_on_youngs_modulus_gpa": 99.478, "neighbours": {"Ga": {"O": {"number": 4.474, "median_distance_angstrom": 1.893}}, "In": {"O": {"number": 5.628, "median_distance_angstrom": 2.158}}, "O": {"Ga": {"number": 0.237, "median_distance_angstrom": 1.893}, "In": {"number": 1.897, "median_distance_angstrom": 2.158}, "Sn": {"number": 0.772, "median_distance_angstrom": 2.064}, "Zn": {"number": 0.655, "median_distance_angstrom": 1.999}}, "Sn": {"O": {"number": 5.771, "median_distance_angstrom": 2.064}}, "Zn": {"O": {"number": 4.434, "median_distance_angstrom": 1.999}}}, "notes_on_the_results": {"remarks": ["1 of the 6 melts showed Bragg peaks at first, and ended amorphous only when cooled again, faster.", "HSE06's highest filled and lowest empty levels at Γ, which may be a defect's, lie 2.05, 2.19, 2.22, 2.24 eV apart in the cells. It puts the six levels on each side of the gap 1.14 eV further apart, on average, than r²SCAN does.", "No Tauc gap is given, since the fitted line ends below the cells' lowest transitions.", "The cells' own indices are 2.147, 2.142, 2.184, 2.148, and those cells' mean density is 6.510 g/cm³."]}, "run_times": ["r²SCAN response to a field in our DFT code, 4 runs (97 to 102 atoms): 27 to 31 s each on one H100."]}